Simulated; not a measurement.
{"material": "LaTe on AlN(0001)", "family": "contacts to nitride semiconductors", "design": {"semiconductor": "AlN", "face": "(0001)", "contact": "LaTe"}, "name": "LaTe on AlN(0001)", "semiconductor": "AlN", "semiconductor_face": "(0001)", "contact": "LaTe", "contact_structure": "relaxed from COD 4344351", "contact_space_group": "Fm-3m", "spin": "none, so any magnetic order is left out", "terminating_element": null, "segregated_element": null, "method": "Periodic cells of alternating semiconductor and contact, each with two interfaces and its own orientation of the contact, which takes the strain. The learned potential PET-MAD chose each cell's endings and arrangement. Our DFT code then relaxed all but the semiconductor's middle in r²SCAN (PAW, 480 eV). A barrier joins r²SCAN's Fermi level to the bulk's HSE06 band edges through the electrostatic potential in that middle, with spin–orbit coupling in the valence edge. It is the named face's, and the interface energy is the mean of that face's and the opposite one's. The interface energy is against the bulk semiconductor and the strained contact, whose strain energy is the learned potential's, at the chemical potentials given, which are in the middle of any range that is left free, and against the pure element for any added atoms. That with no reservoir has each cell at the potentials that favour it least, of those that the two crystals allow. A relaxation has settled once its forces are under 0.12 eV/Å and the next step promises under 0.03 eV, or once they are under 0.35 eV/Å and two steps have gained under 0.03 eV.", "check_against_measurements": {"summary": "This method failed its comparison with measurements on such contacts. Against published electron barriers of 13 contacts on GaN and AlN, it was 1.16 eV off (root mean square), though studies of n-type and p-type layers differ by more than that among themselves. Within one study, the difference between two contacts was 1.00 eV off, which is worse than the 0.42 eV of predicting none. AlGaN₂, BN, most compounds and interface energies are unchecked. That comparison came before the search was made to favour stoichiometric faces, and a rerun of most of its cases was still worse than predicting none. The calculated gaps of GaN and AlN are 3.15 and 5.61 eV, against a measured 3.43 (Liu et al., MRS Proceedings) and 6.02 (Physical Review B 82, 075208, 2010). So these values are this method's, and aren't known to be a real contact's.", "properties": {}}, "notes": ["on this polar face the barrier is rough, as the potential's slope in the semiconductor's middle is followed in a straight line to the face", "every interface is clean and at 0 K; the search lets the outer 3 to 4 Å of each crystal mix, which for a reactive metal can take up most or all of the contact, as that may be only 11 Å thick", "the search is short and can miss the lowest arrangement, and the barriers have no image lowering or band bending", "the k-mesh is shifted to leave out the zone's centre, so states at a band's very edge aren't sampled; a negative barrier means that the Fermi level lies in the band, and its size is rough", "VASP supplied the band edges' small steps from the k-mesh to the true extrema, and the spin–orbit shift", "in choosing the cells, any more or less N than a stoichiometric face has was priced at whichever end of the semiconductor's range of chemical potentials favours it least", "the search could add or remove outer atoms, so the element that meets the contact needn't be the one that usually ends this face"], "electron_barrier_eV": 0.77, "hole_barrier_eV": 4.84, "hse06_band_gap_eV": 5.61, "interface_energy_J_per_m2": 1.71, "interface_energy_with_no_reservoir_J_per_m2": 1.84, "values_are": "means over the cells", "cells_without_a_result": 0, "barrier_standard_error_eV": 0.19, "barrier_standard_error_is": "from the 0.27 eV by which such a contact's cells usually scatter", "chemical_potentials_against_the_elements_eV": {"Al": -1.63, "N": -1.63, "La": -1.84, "Te": -1.84}, "cells": [{"contact_face": "(111)", "contact_strains_percent": [3.3, 3.3], "area_angstrom2": 58.5, "formula": "Al63La12N63Te13", "electron_barrier_eV": 0.79, "hole_barrier_eV": 4.82, "interface_energy_J_per_m2": 1.72, "rough_electron_barrier_at_the_opposite_face_eV": 2.82, "k_mesh": [4, 4, 1], "largest_force_eV_per_angstrom": 0.091, "relaxation_settled": true, "thickest_mixed_layer_angstrom": 0.0, "contact_atoms": 25, "contact_atoms_over_3.6_angstrom_from_the_semiconductors": 18, "structure_from_the_learned_potential": {"lattice_angstrom": [[-1.553, 8.069, 0.0], [-6.212, -5.38, 0.0], [-2.837, -1.741, 37.805]], "species": ["Te", "Te", "Te", "La", "La", "La", "N", "N", "N", "N", "N", "N", "N", "Al", "Al", "Al", "Al", "Al", "Al", "Al", "N", "N", "N", "N", "N", "N", "N", "Al", "Al", "Al", "Al", "Al", "Al", "Al", "N", "N", "N", "N", "N", "N", "N", "Al", "Al", "Al", "Al", "Al", "Al", "Al", "N", "N", "N", "N", "N", "N", "N", "Al", "Al", "Al", "Al", "Al", "Al", "Al", "N", "N", "N", "N", "N", "N", "N", "Al", "Al", "Al", "Al", "Al", "Al", "Al", "N", "N", "N", "N", "N", "N", "N", "Al", "Al", "Al", "Al", "Al", "Al", "Al", "N", "N", "N", "N", "N", "N", "N", "Al", "Al", "Al", "Al", "Al", "Al", "Al", "N", "N", "N", "N", "N", "N", "N", "Al", "Al", "Al", "Al", "Al", "Al", "Al", "N", "N", "N", "N", "N", "N", "N", "Al", "Al", "Al", "Al", "Al", "Al", "Al", "Te", "Te", "Te", "Te", "La", "La", "La", "Te", "Te", "Te", "La", "La", "La", "Te", "Te", "Te", "La", "La", "La"], "cartesian_positions_angstrom": [[-3.596, -2.633, -14.185], [-2.056, 1.541, -14.162], [-6.966, 0.839, -14.097], [-5.482, -4.372, -12.236], [-4.462, 0.004, -12.213], [-2.793, 3.978, -12.158], [-4.645, 2.707, -10.535], [-4.725, -2.732, -10.331], [-1.584, 2.746, -10.332], [-6.12, -0.021, -10.306], [-3.071, 5.337, -10.294], [-3.161, -0.037, -10.28], [-6.203, -5.334, -10.279], [-1.555, -0.909, -9.746], [-6.18, 1.782, -9.72], [-3.113, 1.789, -9.711], [-4.696, 4.485, -9.704], [-1.463, 4.523, -9.595], [-6.288, -3.53, -9.572], [-4.67, -0.993, -9.54], [-6.194, 1.794, -7.822], [-3.114, 1.802, -7.818], [-4.672, 4.472, -7.815], [-1.553, -0.9, -7.824], [-1.533, 4.493, -7.744], [-6.232, -3.576, -7.729], [-4.656, -0.922, -7.707], [-1.555, 8.052, -7.193], [-3.115, 5.387, -7.193], [-4.659, 2.688, -7.179], [-3.087, 0.003, -7.182], [-1.576, 2.698, -7.144], [-6.2, 0.016, -7.141], [-4.657, -2.715, -7.128], [-4.656, -2.7, -5.258], [-6.21, 0.006, -5.266], [-3.099, 0.004, -5.289], [-4.659, 2.688, -5.29], [0.001, -0.008, -5.295], [-1.561, 2.69, -5.268], [-3.112, 5.38, -5.296], [-6.217, -3.594, -4.676], [-1.557, 4.488, -4.676], [-4.654, -0.896, -4.676], [-6.213, 1.798, -4.672], [-1.552, -0.899, -4.681], [-3.11, 1.79, -4.672], [-4.654, 4.479, -4.671], [-6.212, -3.586, -2.781], [-1.553, 4.483, -2.781], [-4.659, -0.897, -2.781], [-6.212, 1.793, -2.781], [-1.553, -0.897, -2.781], [-3.106, 1.793, -2.781], [-4.659, 4.483, -2.781], [-4.659, -2.69, -2.193], [-6.212, 0.0, -2.193], [-3.106, 0.0, -2.193], [-4.659, 2.69, -2.193], [0.0, 0.0, -2.193], [-1.553, 2.69, -2.193], [-3.106, 5.38, -2.193], [-4.659, -2.69, -0.294], [-6.212, 0.0, -0.294], [-3.106, 0.0, -0.294], [-4.659, 2.69, -0.294], [0.0, 0.0, -0.294], [-1.553, 2.69, -0.294], [-3.106, 5.38, -0.294], [-6.212, -3.586, 0.294], [-1.553, 4.483, 0.294], [-4.659, -0.897, 0.294], [-6.212, 1.793, 0.294], [-1.553, -0.897, 0.294], [-3.106, 1.793, 0.294], [-4.659, 4.483, 0.294], [-6.212, -3.586, 2.193], [-1.553, 4.483, 2.193], [-4.659, -0.897, 2.193], [-6.212, 1.793, 2.193], [-1.553, -0.897, 2.193], [-3.106, 1.793, 2.193], [-4.659, 4.483, 2.193], [-4.659, -2.69, 2.781], [-6.212, 0.0, 2.781], [-3.106, 0.0, 2.781], [-4.659, 2.69, 2.781], [0.0, 0.0, 2.781], [-1.553, 2.69, 2.781], [-3.106, 5.38, 2.781], [-4.659, -2.687, 4.697], [-6.208, -0.006, 4.706], [-3.107, 0.002, 4.699], [-4.657, 2.688, 4.708], [-0.002, 0.006, 4.706], [-1.553, 2.688, 4.7], [-3.108, 5.381, 4.707], [-6.209, -3.576, 5.252], [-1.553, 4.479, 5.246], [-4.649, -0.9, 5.256], [-6.215, 1.789, 5.239], [-1.558, -0.891, 5.248], [-3.101, 1.791, 5.253], [-4.667, 4.485, 5.247], [-6.223, 1.782, 7.168], [-1.554, 4.479, 7.179], [-1.56, -0.887, 7.186], [-4.674, 4.482, 7.183], [-6.206, -3.564, 7.194], [-3.096, 1.793, 7.199], [-4.633, -0.902, 7.202], [-4.67, 2.681, 7.675], [-3.113, 5.38, 7.677], [-0.002, 0.015, 7.677], [-6.201, -0.016, 7.683], [-1.549, 2.698, 7.734], [-3.097, 0.01, 7.749], [-4.655, -2.686, 7.756], [-4.706, 2.658, 9.602], [-3.126, 5.379, 9.606], [-0.004, 0.024, 9.614], [-6.18, -0.03, 9.616], [-1.549, 2.721, 9.715], [-3.066, 0.034, 9.768], [-4.648, -2.692, 9.774], [-6.255, 1.76, 10.08], [-4.636, 4.442, 10.178], [-1.507, -0.916, 10.162], [-1.556, 4.532, 10.173], [-3.132, 1.862, 10.226], [-6.227, -3.595, 10.25], [-4.638, -0.874, 10.268], [-1.51, 6.184, 12.41], [-3.688, 3.408, 12.527], [-4.556, -0.6, 12.948], [-6.506, -3.972, 12.931], [-0.982, 3.81, 14.66], [-5.721, 2.405, 14.595], [-2.116, -0.816, 14.754], [-4.424, -2.757, 16.323], [-1.348, 6.242, 16.714], [-2.947, 1.802, 16.426], [-3.526, 4.441, 18.369], [-4.888, -0.134, 18.335], [-0.29, 0.984, 18.337], [-0.87, 3.617, 20.075], [-2.301, -0.877, 20.089], [-5.537, 2.556, 20.056], [-4.42, -2.743, 21.665], [-1.371, 6.221, 21.852], [-2.924, 1.819, 21.756]]}, "structure_relaxed_in_r2scan": {"lattice_angstrom": [[-1.553, 8.069, 0.0], [-6.212, -5.38, 0.0], [-2.887, -1.631, 37.793]], "species": ["Te", "Te", "Te", "La", "La", "La", "N", "N", "N", "N", "N", "N", "N", "Al", "Al", "Al", "Al", "Al", "Al", "Al", "N", "N", "N", "N", "N", "N", "N", "Al", "Al", "Al", "Al", "Al", "Al", "Al", "N", "N", "N", "N", "N", "N", "N", "Al", "Al", "Al", "Al", "Al", "Al", "Al", "N", "N", "N", "N", "N", "N", "N", "Al", "Al", "Al", "Al", "Al", "Al", "Al", "N", "N", "N", "N", "N", "N", "N", "Al", "Al", "Al", "Al", "Al", "Al", "Al", "N", "N", "N", "N", "N", "N", "N", "Al", "Al", "Al", "Al", "Al", "Al", "Al", "N", "N", "N", "N", "N", "N", "N", "Al", "Al", "Al", "Al", "Al", "Al", "Al", "N", "N", "N", "N", "N", "N", "N", "Al", "Al", "Al", "Al", "Al", "Al", "Al", "N", "N", "N", "N", "N", "N", "N", "Al", "Al", "Al", "Al", "Al", "Al", "Al", "Te", "Te", "Te", "Te", "La", "La", "La", "Te", "Te", "Te", "La", "La", "La", "Te", "Te", "Te", "La", "La", "La"], "cartesian_positions_angstrom": [[-3.589, -2.608, -14.14], [-2.045, 1.542, -14.12], [-6.975, 0.813, -14.08], [-5.424, -4.422, -12.245], [-4.452, 0.077, -12.232], [-2.77, 4.03, -12.203], [-4.653, 2.703, -10.43], [-4.712, -2.732, -10.258], [-1.583, 2.751, -10.266], [-6.127, -0.012, -10.239], [-3.073, 5.338, -10.245], [-3.16, -0.025, -10.235], [-6.198, -5.332, -10.23], [-1.555, -0.904, -9.758], [-6.181, 1.784, -9.694], [-3.111, 1.802, -9.699], [-4.688, 4.481, -9.689], [-1.468, 4.521, -9.594], [-6.285, -3.526, -9.579], [-4.667, -0.986, -9.548], [-6.197, 1.799, -7.771], [-3.115, 1.801, -7.774], [-4.665, 4.472, -7.769], [-1.553, -0.898, -7.796], [-1.537, 4.496, -7.712], [-6.232, -3.578, -7.705], [-4.653, -0.918, -7.684], [-1.558, 8.056, -7.198], [-3.114, 5.39, -7.198], [-4.657, 2.69, -7.174], [-3.087, 0.003, -7.19], [-1.573, 2.699, -7.155], [-6.199, 0.014, -7.152], [-4.657, -2.713, -7.143], [-4.657, -2.699, -5.248], [-6.208, 0.006, -5.253], [-3.1, 0.004, -5.273], [-4.658, 2.69, -5.267], [0.001, -0.006, -5.278], [-1.56, 2.692, -5.255], [-3.111, 5.381, -5.277], [-6.217, -3.592, -4.69], [-1.556, 4.489, -4.69], [-4.653, -0.897, -4.691], [-6.212, 1.798, -4.685], [-1.552, -0.897, -4.693], [-3.108, 1.791, -4.684], [-4.654, 4.481, -4.684], [-6.212, -3.586, -2.781], [-1.553, 4.483, -2.781], [-4.659, -0.897, -2.781], [-6.212, 1.793, -2.781], [-1.553, -0.897, -2.781], [-3.106, 1.793, -2.781], [-4.659, 4.483, -2.781], [-4.659, -2.69, -2.193], [-6.212, 0.0, -2.193], [-3.106, 0.0, -2.193], [-4.659, 2.69, -2.193], [0.0, 0.0, -2.193], [-1.553, 2.69, -2.193], [-3.106, 5.38, -2.193], [-4.659, -2.69, -0.294], [-6.212, 0.0, -0.294], [-3.106, 0.0, -0.294], [-4.659, 2.69, -0.294], [0.0, 0.0, -0.294], [-1.553, 2.69, -0.294], [-3.106, 5.38, -0.294], [-6.212, -3.586, 0.294], [-1.553, 4.483, 0.294], [-4.659, -0.897, 0.294], [-6.212, 1.793, 0.294], [-1.553, -0.897, 0.294], [-3.106, 1.793, 0.294], [-4.659, 4.483, 0.294], [-6.212, -3.586, 2.193], [-1.553, 4.483, 2.193], [-4.659, -0.897, 2.193], [-6.212, 1.793, 2.193], [-1.553, -0.897, 2.193], [-3.106, 1.793, 2.193], [-4.659, 4.483, 2.193], [-4.659, -2.69, 2.781], [-6.212, 0.0, 2.781], [-3.106, 0.0, 2.781], [-4.659, 2.69, 2.781], [0.0, 0.0, 2.781], [-1.553, 2.69, 2.781], [-3.106, 5.38, 2.781], [-4.66, -2.688, 4.686], [-6.208, -0.008, 4.689], [-3.108, 0.002, 4.686], [-4.658, 2.688, 4.689], [-0.002, 0.005, 4.69], [-1.554, 2.687, 4.687], [-3.109, 5.38, 4.691], [-6.21, -3.578, 5.27], [-1.554, 4.479, 5.259], [-4.65, -0.9, 5.275], [-6.215, 1.788, 5.251], [-1.559, -0.892, 5.261], [-3.103, 1.79, 5.27], [-4.666, 4.482, 5.264], [-6.224, 1.778, 7.146], [-1.557, 4.48, 7.162], [-1.56, -0.889, 7.166], [-4.674, 4.474, 7.171], [-6.208, -3.568, 7.182], [-3.102, 1.792, 7.182], [-4.636, -0.901, 7.193], [-4.676, 2.671, 7.724], [-3.116, 5.379, 7.716], [-0.001, 0.008, 7.718], [-6.206, -0.015, 7.729], [-1.556, 2.699, 7.769], [-3.093, 0.01, 7.791], [-4.653, -2.69, 7.792], [-4.716, 2.641, 9.614], [-3.133, 5.381, 9.604], [-0.002, 0.019, 9.61], [-6.194, -0.034, 9.622], [-1.555, 2.72, 9.69], [-3.064, 0.026, 9.741], [-4.642, -2.696, 9.747], [-6.263, 1.752, 10.184], [-4.629, 4.429, 10.231], [-1.504, -0.917, 10.229], [-1.572, 4.525, 10.239], [-3.128, 1.852, 10.307], [-6.23, -3.595, 10.268], [-4.642, -0.875, 10.299], [-1.524, 6.232, 12.403], [-3.642, 3.388, 12.498], [-4.54, -0.534, 12.893], [-6.508, -3.899, 12.871], [-0.979, 3.865, 14.686], [-5.733, 2.569, 14.674], [-2.092, -0.726, 14.778], [-4.476, -2.628, 16.351], [-1.348, 6.347, 16.692], [-2.965, 1.904, 16.444], [-3.507, 4.597, 18.279], [-4.943, 0.03, 18.271], [-0.347, 1.014, 18.288], [-0.904, 3.702, 20.077], [-2.385, -0.782, 20.079], [-5.527, 2.706, 20.074], [-4.462, -2.625, 21.746], [-1.444, 6.368, 21.932], [-2.944, 1.879, 21.89]]}}, {"contact_face": "(111)", "contact_strains_percent": [1.4, 1.4], "area_angstrom2": 75.2, "formula": "Al81La16N81Te16", "electron_barrier_eV": 0.74, "hole_barrier_eV": 4.87, "interface_energy_J_per_m2": 1.71, "rough_electron_barrier_at_the_opposite_face_eV": 2.78, "k_mesh": [4, 4, 1], "largest_force_eV_per_angstrom": 0.073, "relaxation_settled": true, "thickest_mixed_layer_angstrom": 0.0, "contact_atoms": 32, "contact_atoms_over_3.6_angstrom_from_the_semiconductors": 23, "structure_from_the_learned_potential": {"lattice_angstrom": [[9.318, 0.0, 0.0], [-4.659, 8.069, 0.0], [3.143, 0.047, 37.866]], "species": ["Te", "Te", "Te", "Te", "La", "La", "La", "La", "N", "N", "N", "N", "N", "N", "N", "N", "N", "Al", "Al", "Al", "Al", "Al", "Al", "Al", "Al", "Al", "N", "N", "N", "N", "N", "N", "N", "N", "N", "Al", "Al", "Al", "Al", "Al", "Al", "Al", "Al", "Al", "N", "N", "N", "N", "N", "N", "N", "N", "N", "Al", "Al", "Al", "Al", "Al", "Al", "Al", "Al", "Al", "N", "N", "N", "N", "N", "N", "N", "N", "N", "Al", "Al", "Al", "Al", "Al", "Al", "Al", "Al", "Al", "N", "N", "N", "N", "N", "N", "N", "N", "N", "Al", "Al", "Al", "Al", "Al", "Al", "Al", "Al", "Al", "N", "N", "N", "N", "N", "N", "N", "N", "N", "Al", "Al", "Al", "Al", "Al", "Al", "Al", "Al", "Al", "N", "N", "N", "N", "N", "N", "N", "N", "N", "Al", "Al", "Al", "Al", "Al", "Al", "Al", "Al", "Al", "N", "N", "N", "N", "N", "N", "N", "N", "N", "Al", "Al", "Al", "Al", "Al", "Al", "Al", "Al", "Al", "N", "N", "N", "Al", "N", "N", "N", "N", "N", "N", "Al", "Al", "Al", "Al", "Al", "Al", "Al", "Al", "Te", "Te", "Te", "Te", "La", "La", "La", "La", "Te", "Te", "Te", "Te", "La", "La", "La", "La", "Te", "Te", "Te", "Te", "La", "La", "La", "La"], "cartesian_positions_angstrom": [[1.524, 4.432, -14.461], [3.88, 0.392, -14.102], [8.49, 0.404, -14.08], [6.163, 4.409, -14.064], [-0.557, 3.237, -12.293], [3.556, 3.183, -12.267], [1.54, 6.791, -12.235], [-3.124, 7.133, -12.132], [0.003, 5.38, -10.492], [3.094, 5.38, -10.496], [1.559, 2.686, -10.485], [1.551, 8.022, -10.295], [-1.516, 2.707, -10.292], [4.615, 2.706, -10.292], [-1.635, 8.023, -10.255], [-4.577, 8.021, -10.256], [-3.104, 5.474, -10.25], [1.55, 4.477, -9.77], [6.208, 1.788, -9.741], [4.675, 4.545, -9.683], [-1.57, 4.546, -9.669], [0.049, 1.74, -9.664], [-0.07, 7.161, -9.662], [3.173, 7.161, -9.666], [3.06, 1.734, -9.647], [-3.104, 7.175, -9.404], [1.553, 4.48, -7.863], [6.212, 1.792, -7.83], [4.654, 4.497, -7.801], [-1.548, 4.497, -7.793], [-0.012, 7.161, -7.788], [0.016, 1.787, -7.79], [3.117, 7.162, -7.792], [3.091, 1.787, -7.78], [-3.106, 7.173, -7.605], [7.762, 2.688, -7.205], [6.212, 0.001, -7.203], [4.662, 2.69, -7.203], [3.097, 5.372, -7.181], [0.009, 5.372, -7.177], [1.552, 2.701, -7.173], [6.21, 5.352, -7.123], [9.296, 0.011, -7.117], [3.127, 0.009, -7.112], [-0.013, 0.006, -5.25], [-1.554, 2.688, -5.304], [-3.107, 5.364, -5.254], [3.118, 0.005, -5.247], [1.552, 2.695, -5.288], [0.005, 5.375, -5.29], [6.212, -0.0, -5.302], [4.66, 2.689, -5.303], [3.1, 5.375, -5.292], [3.096, 7.17, -4.674], [6.212, 1.792, -4.688], [4.653, 4.475, -4.674], [-3.107, 7.171, -4.674], [-0.004, 1.8, -4.673], [-1.548, 4.475, -4.674], [0.009, 7.17, -4.673], [3.11, 1.801, -4.673], [1.553, 4.483, -4.672], [3.106, 7.173, -2.781], [6.212, 1.793, -2.781], [4.659, 4.483, -2.781], [-3.106, 7.173, -2.781], [0.0, 1.793, -2.781], [-1.553, 4.483, -2.781], [0.0, 7.173, -2.781], [3.106, 1.793, -2.781], [1.553, 4.483, -2.781], [0.0, 0.0, -2.193], [-1.553, 2.69, -2.193], [-3.106, 5.38, -2.193], [3.106, 0.0, -2.193], [1.553, 2.69, -2.193], [0.0, 5.38, -2.193], [6.212, 0.0, -2.193], [4.659, 2.69, -2.193], [3.106, 5.38, -2.193], [0.0, 0.0, -0.294], [-1.553, 2.69, -0.294], [-3.106, 5.38, -0.294], [3.106, 0.0, -0.294], [1.553, 2.69, -0.294], [0.0, 5.38, -0.294], [6.212, 0.0, -0.294], [4.659, 2.69, -0.294], [3.106, 5.38, -0.294], [3.106, 7.173, 0.294], [6.212, 1.793, 0.294], [4.659, 4.483, 0.294], [-3.106, 7.173, 0.294], [0.0, 1.793, 0.294], [-1.553, 4.483, 0.294], [0.0, 7.173, 0.294], [3.106, 1.793, 0.294], [1.553, 4.483, 0.294], [3.106, 7.173, 2.193], [6.212, 1.793, 2.193], [4.659, 4.483, 2.193], [-3.106, 7.173, 2.193], [0.0, 1.793, 2.193], [-1.553, 4.483, 2.193], [0.0, 7.173, 2.193], [3.106, 1.793, 2.193], [1.553, 4.483, 2.193], [0.0, 0.0, 2.781], [-1.553, 2.69, 2.781], [-3.106, 5.38, 2.781], [3.106, 0.0, 2.781], [1.553, 2.69, 2.781], [0.0, 5.38, 2.781], [6.212, 0.0, 2.781], [4.659, 2.69, 2.781], [3.106, 5.38, 2.781], [-0.0, 0.01, 4.722], [-1.544, 2.685, 4.722], [-3.117, 5.373, 4.697], [3.107, -0.0, 4.733], [1.544, 2.685, 4.722], [0.0, 5.381, 4.733], [6.21, -0.0, 4.734], [4.659, 2.703, 4.697], [3.117, 5.373, 4.697], [3.116, 7.156, 5.226], [6.202, 1.811, 5.226], [4.659, 4.483, 5.273], [-3.116, 7.156, 5.226], [-0.0, 1.794, 5.26], [-1.573, 4.483, 5.226], [-0.0, 7.173, 5.244], [3.116, 1.811, 5.227], [1.573, 4.483, 5.226], [6.194, 1.824, 7.155], [3.123, 7.142, 7.155], [-3.121, 7.142, 7.155], [-1.587, 4.485, 7.155], [1.59, 4.485, 7.156], [3.127, 1.824, 7.155], [0.001, 7.173, 7.268], [4.66, 4.484, 7.252], [0.001, 1.793, 7.347], [6.277, 0.038, 7.596], [0.001, 5.306, 7.597], [3.042, 0.038, 7.597], [4.66, 7.998, 7.697], [7.704, 2.727, 7.699], [1.616, 2.726, 7.699], [3.106, 5.381, 7.773], [4.66, 2.69, 7.775], [-3.103, 5.381, 7.774], [3.087, 0.014, 9.512], [6.232, 0.012, 9.512], [0.002, 5.359, 9.513], [0.0, 7.174, 9.479], [7.73, 2.712, 9.681], [1.59, 2.711, 9.682], [4.66, 8.029, 9.682], [3.075, 5.399, 9.783], [4.66, 2.655, 9.785], [-3.072, 5.399, 9.786], [0.0, 1.795, 9.691], [3.06, 7.224, 10.227], [1.488, 4.499, 10.228], [6.232, 1.73, 10.23], [-3.059, 7.224, 10.23], [-1.485, 4.5, 10.232], [3.087, 1.729, 10.234], [4.659, 4.485, 10.305], [6.978, 0.446, 12.623], [-0.004, 4.487, 12.626], [2.336, 0.438, 12.624], [4.655, 4.484, 12.934], [0.0, 7.171, 14.673], [2.274, 3.104, 14.72], [4.657, 7.234, 14.722], [7.039, 3.105, 14.724], [-2.332, 5.824, 16.366], [0.0, 1.791, 16.444], [2.334, 5.822, 16.369], [4.658, 1.794, 16.371], [6.987, 0.442, 18.221], [4.663, 4.483, 18.222], [2.33, 0.438, 18.221], [-0.001, 4.483, 18.221], [4.657, 7.17, 20.06], [6.989, 3.131, 20.053], [0.004, 7.169, 19.941], [2.336, 3.132, 20.038], [4.65, 1.68, 21.722], [2.224, 5.856, 21.724], [0.016, 1.806, 21.787], [-2.228, 5.876, 21.725]]}, "structure_relaxed_in_r2scan": {"lattice_angstrom": [[9.318, 0.0, 0.0], [-4.659, 8.069, 0.0], [3.141, -0.016, 37.82]], "species": ["Te", "Te", "Te", "Te", "La", "La", "La", "La", "N", "N", "N", "N", "N", "N", "N", "N", "N", "Al", "Al", "Al", "Al", "Al", "Al", "Al", "Al", "Al", "N", "N", "N", "N", "N", "N", "N", "N", "N", "Al", "Al", "Al", "Al", "Al", "Al", "Al", "Al", "Al", "N", "N", "N", "N", "N", "N", "N", "N", "N", "Al", "Al", "Al", "Al", "Al", "Al", "Al", "Al", "Al", "N", "N", "N", "N", "N", "N", "N", "N", "N", "Al", "Al", "Al", "Al", "Al", "Al", "Al", "Al", "Al", "N", "N", "N", "N", "N", "N", "N", "N", "N", "Al", "Al", "Al", "Al", "Al", "Al", "Al", "Al", "Al", "N", "N", "N", "N", "N", "N", "N", "N", "N", "Al", "Al", "Al", "Al", "Al", "Al", "Al", "Al", "Al", "N", "N", "N", "N", "N", "N", "N", "N", "N", "Al", "Al", "Al", "Al", "Al", "Al", "Al", "Al", "Al", "N", "N", "N", "N", "N", "N", "N", "N", "N", "Al", "Al", "Al", "Al", "Al", "Al", "Al", "Al", "Al", "N", "N", "N", "Al", "N", "N", "N", "N", "N", "N", "Al", "Al", "Al", "Al", "Al", "Al", "Al", "Al", "Te", "Te", "Te", "Te", "La", "La", "La", "La", "Te", "Te", "Te", "Te", "La", "La", "La", "La", "Te", "Te", "Te", "Te", "La", "La", "La", "La"], "cartesian_positions_angstrom": [[1.544, 4.491, -14.426], [3.919, 0.46, -14.036], [8.522, 0.459, -14.064], [6.221, 4.442, -14.034], [-0.502, 3.297, -12.28], [3.599, 3.307, -12.282], [1.552, 6.862, -12.287], [-3.108, 7.169, -12.16], [0.002, 5.376, -10.403], [3.102, 5.376, -10.4], [1.552, 2.692, -10.4], [1.553, 8.024, -10.241], [-1.515, 2.711, -10.24], [4.618, 2.714, -10.239], [-1.633, 8.024, -10.189], [-4.581, 8.025, -10.19], [-3.107, 5.47, -10.19], [1.552, 4.482, -9.745], [6.209, 1.793, -9.757], [4.679, 4.543, -9.661], [-1.574, 4.543, -9.663], [0.042, 1.745, -9.662], [-0.064, 7.16, -9.664], [3.169, 7.159, -9.663], [3.064, 1.745, -9.662], [-3.107, 7.174, -9.401], [1.554, 4.484, -7.807], [6.212, 1.794, -7.799], [4.654, 4.495, -7.752], [-1.548, 4.496, -7.754], [-0.008, 7.16, -7.754], [0.015, 1.79, -7.752], [3.113, 7.161, -7.754], [3.091, 1.792, -7.752], [-3.106, 7.173, -7.578], [7.763, 2.688, -7.212], [6.211, 0.003, -7.213], [4.66, 2.687, -7.212], [3.098, 5.375, -7.176], [0.009, 5.374, -7.177], [1.553, 2.701, -7.177], [6.211, 5.356, -7.131], [9.296, 0.011, -7.131], [3.128, 0.012, -7.131], [-0.012, 0.007, -5.238], [-1.554, 2.69, -5.286], [-3.106, 5.365, -5.238], [3.118, 0.007, -5.238], [1.553, 2.695, -5.268], [0.005, 5.377, -5.269], [6.212, 0.001, -5.286], [4.66, 2.689, -5.285], [3.101, 5.377, -5.268], [3.097, 7.173, -4.687], [6.212, 1.793, -4.701], [4.654, 4.476, -4.687], [-3.106, 7.173, -4.692], [-0.005, 1.801, -4.687], [-1.548, 4.476, -4.687], [0.008, 7.173, -4.687], [3.11, 1.801, -4.687], [1.553, 4.483, -4.683], [3.106, 7.173, -2.781], [6.212, 1.793, -2.781], [4.659, 4.483, -2.781], [-3.106, 7.173, -2.781], [0.0, 1.793, -2.781], [-1.553, 4.483, -2.781], [0.0, 7.173, -2.781], [3.106, 1.793, -2.781], [1.553, 4.483, -2.781], [0.0, 0.0, -2.193], [-1.553, 2.69, -2.193], [-3.106, 5.38, -2.193], [3.106, 0.0, -2.193], [1.553, 2.69, -2.193], [0.0, 5.38, -2.193], [6.212, 0.0, -2.193], [4.659, 2.69, -2.193], [3.106, 5.38, -2.193], [0.0, 0.0, -0.294], [-1.553, 2.69, -0.294], [-3.106, 5.38, -0.294], [3.106, 0.0, -0.294], [1.553, 2.69, -0.294], [0.0, 5.38, -0.294], [6.212, 0.0, -0.294], [4.659, 2.69, -0.294], [3.106, 5.38, -0.294], [3.106, 7.173, 0.294], [6.212, 1.793, 0.294], [4.659, 4.483, 0.294], [-3.106, 7.173, 0.294], [0.0, 1.793, 0.294], [-1.553, 4.483, 0.294], [0.0, 7.173, 0.294], [3.106, 1.793, 0.294], [1.553, 4.483, 0.294], [3.106, 7.173, 2.193], [6.212, 1.793, 2.193], [4.659, 4.483, 2.193], [-3.106, 7.173, 2.193], [0.0, 1.793, 2.193], [-1.553, 4.483, 2.193], [0.0, 7.173, 2.193], [3.106, 1.793, 2.193], [1.553, 4.483, 2.193], [0.0, 0.0, 2.781], [-1.553, 2.69, 2.781], [-3.106, 5.38, 2.781], [3.106, 0.0, 2.781], [1.553, 2.69, 2.781], [0.0, 5.38, 2.781], [6.212, 0.0, 2.781], [4.659, 2.69, 2.781], [3.106, 5.38, 2.781], [0.0, -0.0, 4.69], [-1.553, 2.69, 4.69], [-3.111, 5.376, 4.693], [3.099, 0.004, 4.683], [1.554, 2.69, 4.69], [0.0, 5.371, 4.683], [6.22, 0.004, 4.683], [4.659, 2.696, 4.693], [3.112, 5.376, 4.693], [3.11, 7.168, 5.266], [6.21, 1.798, 5.266], [4.659, 4.483, 5.292], [-3.109, 7.168, 5.266], [0.0, 1.793, 5.265], [-1.558, 4.482, 5.266], [0.0, 7.173, 5.226], [3.108, 1.798, 5.266], [1.559, 4.482, 5.266], [6.208, 1.801, 7.176], [3.111, 7.165, 7.176], [-3.11, 7.165, 7.177], [-1.562, 4.483, 7.176], [1.562, 4.483, 7.176], [3.11, 1.802, 7.177], [0.001, 7.173, 7.095], [4.659, 4.483, 7.235], [0.0, 1.794, 7.174], [6.188, -0.014, 7.705], [0.0, 5.407, 7.705], [3.13, -0.014, 7.705], [4.659, 8.073, 7.754], [7.768, 2.688, 7.754], [1.55, 2.688, 7.754], [3.096, 5.385, 7.786], [4.659, 2.679, 7.786], [-3.096, 5.385, 7.786], [3.138, -0.017, 9.566], [6.182, -0.017, 9.565], [0.0, 5.416, 9.565], [0.002, 7.173, 10.428], [7.759, 2.694, 9.674], [1.558, 2.693, 9.674], [4.659, 8.063, 9.673], [3.08, 5.395, 9.753], [4.659, 2.66, 9.755], [-3.079, 5.395, 9.754], [-0.0, 1.793, 10.354], [3.06, 7.234, 10.206], [1.478, 4.493, 10.206], [6.243, 1.723, 10.205], [-3.06, 7.234, 10.203], [-1.476, 4.492, 10.204], [3.076, 1.724, 10.203], [4.658, 4.484, 10.306], [7.306, 0.626, 12.546], [0.004, 4.122, 12.546], [2.028, 0.621, 12.548], [4.655, 4.488, 12.88], [0.002, 7.173, 13.918], [2.323, 3.113, 14.7], [4.678, 7.194, 14.707], [7.004, 3.13, 14.702], [-2.167, 5.896, 16.241], [0.008, 1.797, 16.396], [2.207, 5.895, 16.237], [4.678, 1.625, 16.245], [7.037, 0.444, 18.135], [4.682, 4.485, 17.997], [2.318, 0.446, 18.118], [0.02, 4.451, 18.148], [4.686, 7.129, 20.001], [6.977, 3.14, 19.979], [0.019, 7.172, 19.929], [2.387, 3.138, 19.991], [4.719, 1.707, 21.839], [2.284, 5.85, 21.842], [0.02, 1.792, 21.848], [-2.212, 5.819, 21.835]]}}], "notes_on_the_results": {"notes": ["the search could add or remove atoms at the chemical potentials given, as if from a reservoir, and the interface energy includes what that gained; had the two crystals been their only source, with pure elements left over, the same cells would give 1.84 J/m², or less if those elements reacted in turn"]}, "run_times": ["structure search with the learned potential PET-MAD, 2 runs (151 to 194 atoms): 700 to 706 s each on 16 vCPUs (AMD EPYC).", "r²SCAN relaxation in our DFT code, 2 runs (151 to 194 atoms): 187 to 612 s each on 16 vCPUs (Intel Xeon).", "r²SCAN single point in our DFT code (151 atoms): 506 s on 16 vCPUs (Intel Xeon).", "r²SCAN single point in our DFT code (194 atoms): 373 s on 16 vCPUs (Intel Xeon)."]}